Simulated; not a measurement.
{"formula": "C9H9Cl3", "space_group": "P-1", "property": "band gap", "method": {"name": "HSE06, without phonons or spin–orbit coupling, but for the values that name the coupling", "program": "dft", "known_error": "In our tests on crystals of molecules or rare-gas atoms, HSE06's gap was 2 to 4.6 eV narrower than our G₀W₀'s and 3.8 narrower than one measured band gap, though 0.3 above one edge of absorption."}, "notes": ["HSE06's band edges were sought on its k-mesh, at points where the ground state's bands lie at or near their edges, and where its own levels pointed to a narrower gap. So a place that symmetry doesn't fix is usually taken from those bands, and is only rough.", "Coordinates of k are in the reciprocal axes of the conventional cell."], "structure": {"cell": {"a": 7.296, "b": 8.668, "c": 8.713, "alpha": 120.04, "beta": 107.97, "gamma": 92.19}, "sites": [["C", "2i", 0.2176, 0.2118, 0.1092], ["C", "2i", 0.2356, 0.3334, 0.312], ["C", "2i", 0.2423, 0.5205, 0.3913], ["C", "2i", 0.2461, 0.2712, 0.4337], ["C", "2i", 0.2561, 0.3813, 0.622], ["C", "2i", 0.2582, 0.6423, 0.5791], ["C", "2i", 0.2606, 0.3016, 0.7402], ["C", "2i", 0.2617, 0.5656, 0.6879], ["C", "2i", 0.2721, 0.8429, 0.6635], ["H", "2i", 0.0922, 0.226, 0.0133], ["H", "2i", 0.1257, 0.1952, 0.6733], ["H", "2i", 0.1468, 0.8823, 0.7059], ["H", "2i", 0.1974, 0.0688, 0.0651], ["H", "2i", 0.2758, 0.8815, 0.5635], ["H", "2i", 0.2732, 0.4053, 0.8839], ["H", "2i", 0.3494, 0.2504, 0.0901], ["H", "2i", 0.3853, 0.2366, 0.7504], ["H", "2i", 0.406, 0.9228, 0.7933], ["Cl", "2i", 0.2286, 0.6017, 0.2422], ["Cl", "2i", 0.246, 0.0414, 0.3502], ["Cl", "2i", 0.2748, 0.7138, 0.921]], "relaxed_in": "r²SCAN+rVV10", "starting_structure": "a measured one from the Crystallography Open Database"}, "values": {"band_gap_eV": 4.94, "gap_type": "indirect", "valence_top_at": "near k = (0.48, 0.03, −0.22)", "conduction_bottom_at": "near k = (0.33, −0.56, 0.33)", "least_direct_gap_eV": 4.99, "least_direct_gap_at": "near k = (0.48, −0.53, 0.28)", "band_gap_with_spin_orbit_eV": 4.94}, "ground_state": {"method": "r²SCAN+rVV10", "program": "dft", "energy_above_hull_meV_per_atom": 119, "band_gap_eV": 4.13, "magnetic_order": "none"}, "notes_on_the_results": {"notes": ["Spin–orbit coupling doesn't change the gap in r²SCAN on this structure, and so is taken not to change HSE06's."]}, "run_times": {"this_property": ["HSE06 single point with band energies (42 atoms, 12 k-points, bands at 12 k-points): 31 s on 16 vCPUs (AMD EPYC).", "r²SCAN single point, 2 runs (42 atoms): 7 s (24 k-points) and 14 s (100 k-points) on 16 vCPUs (AMD EPYC).", "r²SCAN single point with band energies, 3 runs (42 atoms, 24 k-points): from 7 s (bands at 30 k-points) to 16 s (bands at 83 k-points) on 16 vCPUs (AMD EPYC), summing to 37 s.", "r²SCAN+SOC single point with band energies (42 atoms, 24 k-points, with a search for the band edges over many further k-points): 20 s on 16 vCPUs (AMD EPYC).", "Together these used 29 vCPU-minutes.", "Of these, the runs added for a study of the band edges with spin–orbit coupling (methods run: r²SCAN, r²SCAN+SOC) used 21 vCPU-minutes.", "A calculation may also rest on runs that weren't added for it."]}}